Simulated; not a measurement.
{"series": "A free film of polar orthorhombic (Pca2₁) ZrO2 with (001) faces, 6 layers of cations thick, at its crystal's own lattice, with n × (O replaced by NH) on each face of the cell", "what_changes": "the number n", "about": "These values are gathered from the members' own records, and the series may have further members that aren't given here. A pair of members is compared in the methods that have both. The methods disagree on it if two put it in opposite orders, each by more than any stated margin, and it's otherwise too close to tell if one is within that margin. Signs are counted likewise. A percentage is null where the mean size is within the margin. Agreement between methods doesn't show that they're right.", "quantities": [{"quantity": "the film's energy over the compound's usual crystal, against free NH3 and H2O at 0 K, in meV per cation", "methods_and_checks": ["Single points, in VASP unless another code is named, on r²SCAN+rVV10 structures that the learned potential PET-MAD searched, at 0 K with static nuclei. One-shot HSE06 is HSE06's energy and levels on r²SCAN+rVV10's orbitals, without self-consistency. It hasn't been checked against measurements. A search with twice the effort, from another seed, found a lower form, by over 0.02 J/m², in 3 of 34 films with an ending or moved ions that keep their phase. The largest gain was 0.09 J/m², or 8% of their mean surface energy. The records give the forms so found, but a film with no such start may have missed as much."], "members": [{"member": "n = 1", "note": "It has left its phase, as it was cut, and its middle fits the monoclinic (P2₁/c) crystal.", "r²SCAN+rVV10": 702.8, "r²SCAN": 641.7, "PBEsol": 616.3, "LDA": 689.8, "one-shot HSE06": 600.7, "HSE06": 601.6}, {"member": "n = 2", "note": "It has left its phase, as it was cut, and its middle fits the monoclinic (P2₁/c) crystal.", "r²SCAN+rVV10": 873.0, "r²SCAN": 819.9, "PBEsol": 757.0, "LDA": 825.6, "one-shot HSE06": 756.8, "HSE06": 757.6}], "agreement": {"margin": 3.0, "all methods": {"on_each_member's_sign": {"agree": 2, "disagree": 0}, "on_each_pair's_order": {"agree": 1, "disagree": 0}}, "r²SCAN against r²SCAN+rVV10": {"on_each_member's_sign": {"agree": 2, "disagree": 0}, "on_each_pair's_order": {"agree": 1, "disagree": 0}, "mean_difference": -57.1, "mean_absolute_difference_as_percent_of_the_mean_size": 7.2, "mean_absolute_difference_in_changes_between_members_as_percent_of_their_mean_size": 4.7}, "PBEsol against r²SCAN+rVV10": {"on_each_member's_sign": {"agree": 2, "disagree": 0}, "on_each_pair's_order": {"agree": 1, "disagree": 0}, "mean_difference": -101.0, "mean_absolute_difference_as_percent_of_the_mean_size": 12.9, "mean_absolute_difference_in_changes_between_members_as_percent_of_their_mean_size": 17.3}, "LDA against r²SCAN+rVV10": {"on_each_member's_sign": {"agree": 2, "disagree": 0}, "on_each_pair's_order": {"agree": 1, "disagree": 0}, "mean_difference": -30.2, "mean_absolute_difference_as_percent_of_the_mean_size": 3.8, "mean_absolute_difference_in_changes_between_members_as_percent_of_their_mean_size": 20.2}, "one-shot HSE06 against r²SCAN+rVV10": {"on_each_member's_sign": {"agree": 2, "disagree": 0}, "on_each_pair's_order": {"agree": 1, "disagree": 0}, "mean_difference": -109.0, "mean_absolute_difference_as_percent_of_the_mean_size": 13.9, "mean_absolute_difference_in_changes_between_members_as_percent_of_their_mean_size": 8.3}, "HSE06 against r²SCAN+rVV10": {"on_each_member's_sign": {"agree": 2, "disagree": 0}, "on_each_pair's_order": {"agree": 1, "disagree": 0}, "mean_difference": -108.0, "mean_absolute_difference_as_percent_of_the_mean_size": 13.7, "mean_absolute_difference_in_changes_between_members_as_percent_of_their_mean_size": 8.3}}}, {"quantity": "the film's gap, in eV", "methods_and_checks": ["Single points, in VASP unless another code is named, on r²SCAN+rVV10 structures that the learned potential PET-MAD searched, at 0 K with static nuclei. One-shot HSE06 is HSE06's energy and levels on r²SCAN+rVV10's orbitals, without self-consistency. The crystals' ionisation energies in HSE06, one-shot or self-consistent, against 9 from photoemission on oxides and GaN: 7% off on average (our mark is 10%), and 3 are too large in size; the changes between them are 71% off (mark 50%), and 24 of 27 go the right way. This missed our marks. A search with twice the effort, from another seed, found a lower form, by over 0.02 J/m², in 3 of 34 films with an ending or moved ions that keep their phase. The largest gain was 0.09 J/m², or 8% of their mean surface energy. The records give the forms so found, but a film with no such start may have missed as much. With hydrogen on the faces, the levels depend on which of several nearly tied arrangements is lowest. In 33 of our first 94 watered films with several forms, those within 0.1 eV of each other differed by over 0.5 eV in the vacuum's step, and by up to 1.9 eV, or 30% of an ionisation energy. One-shot gaps are wider than self-consistent ones by 10% in TiO2, 32% in CeO2, and within 5% of them in our other compounds that had both."], "members": [{"member": "n = 1", "note": "It has left its phase, as it was cut, and its middle fits the monoclinic (P2₁/c) crystal.", "r²SCAN+rVV10": 3.09, "one-shot HSE06": 4.08, "HSE06": 3.99}, {"member": "n = 2", "note": "It has left its phase, as it was cut, and its middle fits the monoclinic (P2₁/c) crystal.", "r²SCAN+rVV10": 3.6, "one-shot HSE06": 4.54, "HSE06": 4.43}], "agreement": {"margin": 0.05, "all methods": {"on_each_member's_sign": {"agree": 2, "disagree": 0}, "on_each_pair's_order": {"agree": 1, "disagree": 0}}, "one-shot HSE06 against r²SCAN+rVV10": {"on_each_member's_sign": {"agree": 2, "disagree": 0}, "on_each_pair's_order": {"agree": 1, "disagree": 0}, "mean_difference": 0.965, "mean_absolute_difference_as_percent_of_the_mean_size": 28.8, "mean_absolute_difference_in_changes_between_members_as_percent_of_their_mean_size": 9.8}, "HSE06 against r²SCAN+rVV10": {"on_each_member's_sign": {"agree": 2, "disagree": 0}, "on_each_pair's_order": {"agree": 1, "disagree": 0}, "mean_difference": 0.865, "mean_absolute_difference_as_percent_of_the_mean_size": 25.9, "mean_absolute_difference_in_changes_between_members_as_percent_of_their_mean_size": 13.7}}}, {"quantity": "the vacuum's level beside the polarisation's negative face, over that beside its positive one, in eV", "methods_and_checks": ["Single points, in VASP unless another code is named, on r²SCAN+rVV10 structures that the learned potential PET-MAD searched, at 0 K with static nuclei. One-shot HSE06 is HSE06's energy and levels on r²SCAN+rVV10's orbitals, without self-consistency. It hasn't been checked against measurements. A search with twice the effort, from another seed, found a lower form, by over 0.02 J/m², in 3 of 34 films with an ending or moved ions that keep their phase. The largest gain was 0.09 J/m², or 8% of their mean surface energy. The records give the forms so found, but a film with no such start may have missed as much. With hydrogen on the faces, the levels depend on which of several nearly tied arrangements is lowest. In 33 of our first 94 watered films with several forms, those within 0.1 eV of each other differed by over 0.5 eV in the vacuum's step, and by up to 1.9 eV, or 30% of an ionisation energy."], "members": [{"member": "n = 1", "note": "It has left its phase, as it was cut, and its middle fits the monoclinic (P2₁/c) crystal.", "r²SCAN+rVV10": 0.0, "r²SCAN": 0.0, "PBEsol": 0.0, "LDA": 0.0}, {"member": "n = 2", "note": "It has left its phase, as it was cut, and its middle fits the monoclinic (P2₁/c) crystal.", "r²SCAN+rVV10": 0.0, "r²SCAN": 0.0, "PBEsol": 0.0, "LDA": 0.0}], "agreement": {"margin": 0.05, "all methods": {"on_each_member's_sign": {"agree": 0, "disagree": 0, "too_close_to_tell": 2}, "on_each_pair's_order": {"agree": 0, "disagree": 0, "too_close_to_tell": 1}}, "r²SCAN against r²SCAN+rVV10": {"on_each_member's_sign": {"agree": 0, "disagree": 0, "too_close_to_tell": 2}, "on_each_pair's_order": {"agree": 0, "disagree": 0, "too_close_to_tell": 1}, "mean_difference": 0.0, "mean_absolute_difference_as_percent_of_the_mean_size": null, "mean_absolute_difference_in_changes_between_members_as_percent_of_their_mean_size": null}, "PBEsol against r²SCAN+rVV10": {"on_each_member's_sign": {"agree": 0, "disagree": 0, "too_close_to_tell": 2}, "on_each_pair's_order": {"agree": 0, "disagree": 0, "too_close_to_tell": 1}, "mean_difference": 0.0, "mean_absolute_difference_as_percent_of_the_mean_size": null, "mean_absolute_difference_in_changes_between_members_as_percent_of_their_mean_size": null}, "LDA against r²SCAN+rVV10": {"on_each_member's_sign": {"agree": 0, "disagree": 0, "too_close_to_tell": 2}, "on_each_pair's_order": {"agree": 0, "disagree": 0, "too_close_to_tell": 1}, "mean_difference": 0.0, "mean_absolute_difference_as_percent_of_the_mean_size": null, "mean_absolute_difference_in_changes_between_members_as_percent_of_their_mean_size": null}}}]}